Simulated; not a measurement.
{"formula": "KAuI4", "space_group": "P2_1/c", "property": "spin–orbit splittings at the band edges", "method": {"name": "r²SCAN with spin–orbit coupling", "program": "dft", "known_error": "In our tests on 11 semiconductors with no atom heavier than tellurium, r²SCAN's split-off energies were typically 5% under the measured ones (in Carrier and Wei, arXiv:cond-mat/0403409), while its gaps are usually too narrow, and its spin splittings have had only one test against measurement (Sakano et al., arXiv:1205.3005)."}, "notes": ["The bands, and so the gap, were made self-consistent with spin–orbit coupling, with no atom moved.", "The crystal has an inversion, which with time reversal keeps every level twofold, so no band's spins are split.", "Coordinates of k are in the reciprocal axes of the conventional cell."], "caution": "The crystal's structure or ground state is in some doubt; see the notes after the results.", "values": {"r²SCAN_gap_without_the_coupling_eV": 0.44, "r²SCAN_gap_with_the_coupling_eV": 0.41, "valence_top_at": "zone-boundary point k = (0.5, 0, 0)", "conduction_bottom_at": "Γ", "valence_spin_splitting_meV": 0, "valence_spin_splitting_coefficient_α_eV_Å": 0, "conduction_spin_splitting_meV": 0, "conduction_spin_splitting_coefficient_α_eV_Å": 0}, "structure": {"cell": {"a": 9.675, "b": 6.956, "c": 14.173, "beta": 104.1}, "sites": [["K", "4e", 0.1942, 0.0663, 0.6836], ["Au", "2a", 0, 0, 0], ["Au", "2b", 0.5, 0, 0], ["I", "4e", 0.0871, 0.5723, 0.6892], ["I", "4e", 0.1572, 0.7052, 0.9646], ["I", "4e", 0.3548, 0.2032, 0.4091], ["I", "4e", 0.505, 0.6547, 0.3299]], "relaxed_in": "r²SCAN+rVV10", "starting_structure": "a measured one from the Crystallography Open Database"}, "ground_state": {"method": "r²SCAN+rVV10", "program": "dft", "energy_above_hull_meV_per_atom": 0, "magnetic_order": "none"}, "notes_on_the_results": {"notes": ["Without the coupling, neither edge is a threefold level that lies clear of the other bands, so no split-off energy is given.", "The remaining notes are on the crystal's structure and ground state.", "The ground state's band edges weren't searched for again with spin–orbit coupling, so its gap with that may be too wide.", "In r²SCAN+rVV10, a gap as narrow as this crystal's is often half the real one, or less."]}, "run_times": {"this_property": ["r²SCAN single point (24 atoms, 12 k-points): 43 s on 4 vCPUs (AMD EPYC).", "r²SCAN single point (24 atoms, 50 k-points): 24 s on 16 vCPUs (AMD EPYC).", "r²SCAN single point with band energies, 3 runs (24 atoms, 32 k-points): from 22 s (bands at 10 k-points) to 65 s (bands at 76 k-points) on 16 vCPUs (AMD EPYC), summing to 2.1 min.", "r²SCAN+SOC single point with band energies (24 atoms, 18 k-points, with a search for the band edges over many further k-points): 70 s on 16 vCPUs (AMD EPYC).", "Together these used 62 vCPU-minutes."]}}